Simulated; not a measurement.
{"formula": "LaCrS3", "space_group": "Pnma", "property": "band gap and magnetic moments under pressure", "method": {"name": "r²SCAN, from cells of slightly less and more volume with the shape and atoms relaxed, at 0 K", "program": "dft", "known_error": "In our tests of r²SCAN on nine mostly stiff crystals without moments, the gap's dE/d ln V was on average 1.0 eV from the measured one and its dE/dP 7 meV per GPa, though a soft crystal's error per GPa can be many times that, and those tests say nothing of a magnet's slopes."}, "notes": ["The remaining notes are on the crystal's structure and ground state.", "r²SCAN can choose the wrong magnetic order, or give one to a crystal that really has none."], "caution": "The crystal's structure or ground state is in some doubt; see the notes after the results.", "values": {"gap_slope_with_pressure_meV_per_GPa": -14.6, "gap_slope_with_log_volume_eV": 1.31, "least_direct_gap_slope_with_log_volume_eV": 1.31, "log_moment_slope_with_log_volume": 0.31, "hydrostatic_bulk_modulus_GPa": 89.4}, "structure": {"cell": {"a": 7.837, "b": 3.817, "c": 13.259}, "sites": [["La", "4c", 0.088, 0.25, 0.1706], ["Cr", "4c", 0.3454, 0.25, 0.9475], ["S", "4c", 0.1981, 0.25, 0.7896], ["S", "4c", 0.3337, 0.25, 0.5043], ["S", "4c", 0.4833, 0.25, 0.1076]], "relaxed_in": "r²SCAN", "starting_structure": "a calculated one from the Materials Project"}, "ground_state": {"method": "r²SCAN", "program": "dft", "energy_above_hull_meV_per_atom": 0, "band_gap_eV": 0.68, "magnetic_order": "antiferromagnetic"}, "notes_on_the_results": {"notes": ["With 2% less and more volume (steps of 0.02 in ln V), and the shape and atoms relaxed, in the same magnetic order, the pressure changes by +1.87 and −1.71 GPa, which is a bulk modulus of 89.4 GPa. Each 1% of volume changes a by 0.42%, b by 0.30% and c by 0.28%.", "The r²SCAN gap changes by −28 meV when squeezed and by +24 meV when stretched, so dE/d ln V is 1.31 eV and dE/dP is −14.6 meV per GPa.", "The gap stays direct, so the least direct gap has nearly the same slope.", "The integral of the spin density's size, which is 0.69 μB per atom, changes by −0.62% when squeezed and by +0.61% when stretched, so d ln m/d ln V is 0.31.", "The remaining notes are on the crystal's structure and ground state.", "Without a U, the gap in r²SCAN of a compound with moments on an open d shell can be several times too narrow."]}, "run_times": {"this_property": ["r²SCAN relaxation in a fixed cell, 8 runs (20 atoms, 120 k-points, spin-polarised): from 48 s (2 steps) to 87 s (4 steps) on 16 vCPUs (AMD EPYC), summing to 9.2 min.", "r²SCAN single point with band energies, 3 runs (20 atoms, 120 k-points, spin-polarised): from 37 s (bands at 26 k-points) to 45 s (bands at 39 k-points) on 16 vCPUs (AMD EPYC), summing to 2.0 min.", "Together these used 3.0 vCPU-hours."]}}